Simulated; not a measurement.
{"fragment": "SiBr2CH3", "formula": "SiCH3Br2", "face": "Mo₅Si₃(110)", "about": "Part of a network of reactions for the thermal atomic layer deposition of Mo5Si3 on itself. The slab was cut from the crystal at rev-vdW-DF2's lattice (a = 9.661, c = 4.905 Å), and is 6.8 Å thick, with its lowest 39% of atoms held and Si outermost. In rev-vdW-DF2 it had the lowest surface energy of 18 endings of 3 low-index faces that aren't polar, each in its smallest cell, at chemical potentials midway between those of the film's equilibria with its two neighbouring solids. In rev-vdW-DF2's tests of this slab with Cl, CO and an adatom, a finer k-mesh than the energies' moved an energy of adsorption by up to 0.01 eV (0.7%), a wider cell (where the site was the same) by 0.010 eV (0.5%), and more held layers by 0.11 eV (5.8%), where the percentages are of those energies' mean size.", "method": "Plane-wave PAW DFT. rev-vdW-DF2 made the structures and vibrations, from starts that learned potentials proposed, and r²SCAN+rVV10, optB88-vdW and RPBE are single points on those structures. optB88-vdW is close kin to rev-vdW-DF2, so their agreement shows little, and RPBE has no dispersion, so it binds large fragments too weakly. A star marks what is adsorbed. Each fragment is alone in its cell on a clean face, where a film that grows is crowded and rough. Energies are electronic, with no zero-point energy unless they say so. The slab is Mo30Si24, with its lowest 21 atoms held, in a cell of 1.01 nm² by 25 Å, with a dipole correction. Its k-mesh is 2×2 shifted for structures and 3×3 for energies, which are extrapolated from a Gaussian smearing of 0.2 eV. Each energy had a search for lower electronic states. rev-vdW-DF2's also tested for a magnet, and the other methods have spin only where it found one. Free molecules and solids were relaxed in rev-vdW-DF2 too, in cells and meshes of their own, and each method has one cutoff for them and the slab. Atoms count as bonded within 1.22 times the sum of their covalent radii plus 0.1 Å, and hollows of different stacking aren't told apart. Wavenumbers are with the slab held still, so by the reduced mass the stretch of a bond to one of its atoms is too low, by up to about half where that atom is much the lighter.", "search": "The learned potential PET-MAD relaxed 112 starts, which were made by docking it at random sites. It then tried 64 changes to the lowest. Another learned potential relaxed 144 more starts. DFT relaxed 5 of the proposed structures.", "known_errors": ["Against 9 binding energies of H, O and small molecules on Ru, Rh and Ir, derived from measurements, the mean absolute error was 0.33 eV (29% of the mean size) in rev-vdW-DF2, 0.49 (43%) in r²SCAN+rVV10, 0.33 (29%) in optB88-vdW and 0.29 (25%) in RPBE. In rev-vdW-DF2, all of them were too strong. RPBE's error is mostly that of NH₃ and two alkanes, which it binds too weakly or not at all. In rev-vdW-DF2, 7 differences between them of over 0.2 eV (0.61 on average) were 25% off, and 100% had the right sign. So rev-vdW-DF2 missed our pass mark (0.2 eV and 25%, with differences under 50% off and 85% right in sign). Trends between faces are barely tested. No measured case had a halogen, a precursor or a large ligand, or was on Mo or a compound.", "A random 75 early fragments were searched again, about three times as hard and from another seed. In rev-vdW-DF2 that found a state over 0.1 eV lower (3% of a mean formation energy) in 6 of them, by at most 0.8 eV. The larger ones among them had had about 50 to 65 starts on PET-MAD, where later ones have 112."], "first_starts_that_became_something_else_on_PET-MAD": {"SiCH3* + 2 Br*": 14, "SiBrCH3* + Br*": 6}, "formation_energy_eV": {"reaction": "CH4(g) + SiH4(g) + 2 HBr(g) → SiBr2CH3* + 3.5 H2(g)", "rev-vdW-DF2": -2.6, "r²SCAN+rVV10": -2.62, "optB88-vdW": -2.65, "RPBE": -1.21, "range": "1.44 eV, 63% of their mean size (0.05 eV without RPBE)", "signs": "agree"}, "in_rev-vdW-DF2": {"bonded": "Si to 1 Mo; Br to 1 Mo", "bonds_to_the_slab_Å": {"Si5–Mo(s)": [2.5], "Br6–Mo(s)": [2.76]}, "own_bonds_Å": {"C1–H2": 1.1, "C1–H3": 1.1, "C1–H4": 1.1, "C1–Si5": 1.88, "Si5–Br6": 2.39, "Si5–Br7": 2.31}, "bader_charge_e": -0.3, "bader_charges_e": {"C1": -0.71, "H2": 0.02, "H3": 0.02, "H4": 0.03, "Si5": 1.56, "Br6": -0.57, "Br7": -0.65}, "work_function_eV": {"clean": 4.92, "with_it": 4.88}, "d_band_centre_of_the_bonded_atoms_when_clean_eV": -0.32, "largest_move_of_a_slab_atom_Å": 0.21, "wavenumbers_cm-1": "21 34 63 80 109 118 164 174 215 233 284 358 674 754 773 1224 1389 1394 2930 3012 3024", "poses_and_their_eV_above_it_on_the_structures_mesh": [["Si to 1 Mo; Br to 1 Mo", 0.0], ["Si to 1 Mo and 1 Si; Br to 2 Mo", 0.35], ["Si to 1 Si; Br to 1 Mo", 0.36]], "structure_Å": "C1 0.00 0.00 2.99; H2 0.70 -0.81 2.73; H3 0.57 0.94 3.10; H4 -0.49 -0.23 3.94; Si5 -1.29 0.18 1.62; Br6 -2.50 -1.86 1.93; Br7 -2.81 1.62 2.58; Mo(s) -0.94 0.21 -0.85; Mo(s) -2.82 -1.88 -0.81"}, "run_times": ["a search for a fragment's poses with the learned potential PET-MAD (61 atoms): 442 s on 16 vCPUs (Intel Xeon).", "relaxations with a learned potential, and not DFT (61 atoms): 25 s on one shared H100.", "rev-vdW-DF2 relaxation of a slab, 6 runs (54 to 61 atoms): 20 to 156 s each on 16 vCPUs (AMD EPYC, Intel Xeon).", "rev-vdW-DF2 single point on a slab, with a search for lower electronic states, 3 runs (54 to 61 atoms): 17 to 340 s each on 16 vCPUs (AMD EPYC, Intel Xeon).", "r²SCAN+rVV10 single point on a slab, with a search for lower electronic states, 2 runs (54 to 61 atoms): 51 to 212 s each on 16 vCPUs (AMD EPYC, Intel Xeon).", "optB88-vdW single point on a slab, with a search for lower electronic states, 2 runs (54 to 61 atoms): 41 to 62 s each on 16 vCPUs (Intel Xeon).", "RPBE single point on a slab, with a search for lower electronic states, 2 runs (54 to 61 atoms): 41 to 52 s each on 16 vCPUs (Intel Xeon).", "rev-vdW-DF2 force constants of an adsorbate by finite differences in the DFT code, 2 runs (61 atoms): 209 to 217 s each on 16 vCPUs (AMD EPYC, Intel Xeon)."]}